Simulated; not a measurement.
{"formula": "ZrCuZn", "space_group": "P6_3/mmc", "property": "optical response and colour of a metal", "method": {"name": "r²SCAN", "program": "dft", "known_error": "In our tests on 21 metals, its reflectance near 633 nm missed the measured one by 4 percentage points in the median, but by 19 to 28 in copper, TiN and AuAl₂, and in an earlier test by 38 in VN."}, "notes": ["The spectrum is that of independent particles, without local fields or spin–orbit coupling. The free electrons' damping isn't calculated, but taken as 0.1 eV. The transitions between bands are smeared by 0.1 eV, and their lifetimes, which would smooth peaks and dips, are left out.", "A reflectance is a flat surface's at normal incidence, and the colour is that of its mirror reflection in daylight. They and ε are means over polarisations. The film is free-standing and has that mean ε, and the sunlight is AM1.5G. The sphere is far smaller than the wavelength, and a value for a range is a mean over photon energy.", "r²SCAN puts the filled d bands of Cu too high, so any transitions from them begin too low, in a true metal by some tenths of an eV.", "The lowest plasmon is taken as the first energy at which ε₁ rises through zero with an ε₂ under 2, or under 5 if that zero is sharp. The strongest peak of energy loss can lie far higher. Over 8 eV ε₁ often grazes zero, so the plasmon can be many eV wide, and another zero could have counted. Its energy hasn't been tested against measurement."], "caution": "The crystal's structure or ground state is in some doubt; see the notes after the results.", "values": {"unscreened_plasma_energy_of_free_electrons_eV": 4.86, "least_unscreened_plasma_energy_over_polarisations_eV": 3.11, "polarisation_of_plasmon_and_onset": "along c", "lowest_plasmon_eV": 14.71, "interband_onset_eV": null, "reflectance_percent": {"450 nm": 55, "550 nm": 67, "633 nm": 67, "650 nm": 65}, "permittivity_at_633_nm": {"ε1": -9.2, "ε2": 36}, "interband_ε2": {"0.5 eV": 43, "0.75 eV": 35, "1 eV": 34, "1.25 eV": 35, "1.5 eV": 35, "2 eV": 34, "3 eV": 11, "5 eV": 8.2}, "plasmonic_quality_−ε1/ε2_at_633_nm": 0.25, "colour_CIELAB": {"L*": 85, "a*": -1, "b*": 9, "C*": 9}, "sunlight_absorbed_by_an_opaque_piece_percent": 38, "daylight_through_a_10_nm_film_percent": 19, "width_of_hyperbolic_range_eV": 0.0, "absorption_of_a_small_sphere_in_water_um2_per_um3": {"400 to 700 nm": 15, "700 to 1350 nm": 3.9}, "mean_interband_ε2_from_800_to_2500_nm": 36}, "structure": {"cell": {"a": 4.382, "c": 5.704}, "sites": [["Zr", "2a", 0, 0, 0], ["Cu", "2c", "1/3", "2/3", 0.25], ["Zn", "2d", "1/3", "2/3", 0.75]], "relaxed_in": "r²SCAN", "starting_structure": "a calculated one from the Alexandria database"}, "ground_state": {"method": "r²SCAN", "program": "dft", "energy_above_hull_meV_per_atom": 41, "magnetic_order": "none"}, "notes_on_the_results": {"notes": ["The free electrons' plasma energy is 4.86 eV (3.1 across c and 7.2 along c). The plasmon is given for light polarised along c, where the crystal conducts best. With the transitions between bands, the lowest plasmon lies at 14.71 eV, where that polarisation's ε₁ rises through zero and ε₂, with the free electrons' part, is 0.61.", "Up to 8 eV, the mean ε₂ of the transitions between bands has local peaks of 9.7 at 4.7 eV and 9.2 at 6.1 eV. For light polarised along c, the ε₂ of the transitions between bands is already over 1 at 0.3 eV, the lowest energy that is looked at, so no onset is given. A clear window, in which it stays under 1 just above the plasmon, is looked for only where the plasmon lies under 5 eV.", "At 633 nm, by axis, ε is −2.2 + 33i across c and −23 + 42i along c. Depending on the polarisation, it reflects 63% across c and 75% along c, a contrast of 12 points.", "Between 0.5 and 5 eV, a small sphere of it in water absorbs with its most prominent peak at 4.32 eV, where its cross-section for each volume is 61 μm² per μm³ and ε is −4.0 + 5.6i for the polarisation that absorbs most. The sphere's plasmon needs ε₁ near −3.5 and a small ε₂.", "From 0.67 eV to 1.93 eV, ε₁ is negative for one polarisation and positive for another, and that is the widest of several such stretches. But to count as hyperbolic it has to be larger in size than ε₂ in both, and no such range is 0.05 eV wide. Within that stretch it comes nearest at 1.03 eV, where ε is 9.9 + 27i across c and −20 + 53i along c.", "The remaining notes are on the crystal's structure and ground state.", "Another structure of this formula, one from Alexandria in space group P-62m, lies 37 meV per atom below the crystal."]}, "run_times": {"this_property": ["r²SCAN single point with independent-particle optics (6 atoms, 800 k-points, 85 bands, k·p interpolation between the k-points): 66 s on 4 vCPUs (Intel Xeon)."]}}